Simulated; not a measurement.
{"material": "GaN with Gd on 16.7% of the cation sites, as a (0001) film at -3% biaxial strain", "series": ["GaN with 8 X on cation sites, in a cell of 48 formula units, as a film at -3% strain: the element X changes", "GaN with n Gd on cation sites, in a cell of 48 formula units, as a film at -3% strain: the number n changes", "GaN with 8 Gd on cation sites, in a cell of 48 formula units, as a film: the strain changes"], "method": "Plane-wave PAW DFT in our DFT code, with static nuclei, in a neutral periodic cell of 48 formula units, Ga40Gd8N48. Structures were searched with the learned potential PET-MAD, which also proposed the steps, and relaxed on r²SCAN+rVV10's forces at the k-point (¼, ¼, ¼). Values in r²SCAN, PBEsol and LDA are each relaxed again in that functional, on its own lattice, and HSE06's are single points on the r²SCAN+rVV10 structures. Energies, gaps and charges are taken on four k-points that include Γ, after a search for lower electronic states, which also tries spin in the main method, and in the others if the gap is narrow. A gap is between the last filled and the first empty level there, a defect's included. The smooth cutoff is centred at 570 eV, or 510 eV in HSE06. The film is a bulk cell with no surfaces, whose plane is held at this strain from the same composition's stress-free wurtzite phase (positive is tensile). Its height is free. The cations are in one fixed quasi-random arrangement. The 4f shell of Gd is held in the core. Coordinations are Hoppe's effective ones, with their weighted bond lengths. The layered structure is the wurtzite's own cell, relaxed with each column's mean buckling held at zero, so it needn't be a minimum. Two cells' levels are lined up by the mean electrostatic potential at their N atoms. There is no vibrational, surface or interface energy.", "known_errors": ["The checks against measurements give mean differences, for r²SCAN+rVV10 unless another method is named. Our marks were set beforehand. A value's is in brackets, and changes between compositions or stresses have to be within 50% of their size, with 80% going the right way.", "The lattice constant a, against AlScN and GaScN films: 0.8% off on 13 values (mark 1%); the changes are 31% off; 9 of 9 go the right way. This met our marks.", "The ratio c/a, against AlScN, AlBN, GaScN and ZnMgO films: 0.9% off on 20 values (mark 1.5%); the changes are 33% off; 12 of 12 go the right way. This met our marks.", "The HSE06 gap, against AlScN, AlBN, AlYN and ZnMgO films: 12% off on 13 values (mark 10%); the changes are 39% off; 7 of 8 go the right way. This missed our marks.", "The dopant's share past which rock salt is lower than wurtzite, against where it first appears in films: 33% off on 4 values (mark 25%). This missed our marks. It's 49% against 35 to 40% in AlScN, 37% against 58% in ZnMgO, and 19% against 30% in AlCrN.", "Other dopants weren't checked, nor the effects of vacancies or strain.", "VASP's r²SCAN+rVV10 differs by 1% on 7 energies (of 339 meV per formula unit on average).", "In undoped crystals, on 33 energies (of 350 meV per formula unit on average), the differences from the RPA are 3% for r²SCAN+rVV10, 5% for r²SCAN, 9% for PBEsol, 6% for LDA and 4% for HSE06.", "A doped cell's stress-free phases are searched twice, the second time harder. So a lower form may remain.", "Another quasi-random arrangement of the dopants changed 36 energies between phases by 5% on average, and 27 meV per formula unit at most."], "energy_over_the_wurtzite_phase_meV_per_formula_unit": {"layered hexagonal (held flat)": {"r²SCAN+rVV10": 540.7, "r²SCAN": 515.3, "PBEsol": 508.7, "LDA": 541.0, "HSE06": 515.6, "methods_agree_on_the_sign": "yes"}}, "lowest_of_these": {"r²SCAN+rVV10": "wurtzite", "r²SCAN": "wurtzite", "PBEsol": "wurtzite", "LDA": "wurtzite", "HSE06": "wurtzite"}, "changes": {"from": "GaN with Gd on 16.7% of the cation sites, as a (0001) film at 0% biaxial strain", "the layered hexagonal (held flat) phase's energy over the wurtzite phase's, in meV per formula unit": {"r²SCAN+rVV10": 81.4, "r²SCAN": 65.1, "PBEsol": 76.4, "LDA": 85.6, "HSE06": 57.1, "methods_agree_on_the_sign": "yes"}, "the wurtzite phase's gap, in eV": {"r²SCAN+rVV10": 0.03, "r²SCAN": 0.04, "PBEsol": 0.03, "LDA": 0.02, "HSE06": 0.04, "methods_agree_on_the_sign": "too close to tell"}, "the wurtzite phase's last filled and first empty levels, in eV": {"HSE06": [0.1, 0.14]}}, "phases": {"wurtzite": {"search": "PET-MAD relaxed 17 starts, of which 17 kept this phase, and r²SCAN+rVV10 refined 1.", "r²SCAN+rVV10": {"a_A": 3.191, "c_A": 5.39, "c_over_a": 1.689, "mean_u": 0.3711, "least_and_most_buckling_of_a_column_A": [0.38, 0.81], "volume_per_cation_site_A3": 23.77, "by_element": {"Ga": {"coordination": 4.0, "bond_A": 1.936, "bader_charge_e": 1.65}, "Gd": {"coordination": 4.0, "bond_A": 2.219, "bader_charge_e": 1.88}, "N": {"coordination": 3.7, "bond_A": 1.953, "bader_charge_e": -1.68}}, "mean_stress_in_the_plane_GPa": -10.7}, "r²SCAN": {"a_A": 3.199, "c_A": 5.401}, "PBEsol": {"a_A": 3.194, "c_A": 5.395}, "LDA": {"a_A": 3.164, "c_A": 5.349}, "gap_eV": {"r²SCAN+rVV10": 2.25, "r²SCAN": 2.26, "PBEsol": 1.8, "LDA": 1.97, "HSE06": 3.13}}, "layered hexagonal (held flat)": {"r²SCAN+rVV10": {"a_A": 3.191, "c_A": 5.972, "c_over_a": 1.871, "mean_u": 0.5, "least_and_most_buckling_of_a_column_A": [0.0, 0.0], "volume_per_cation_site_A3": 26.34, "by_element": {"Ga": {"coordination": 3.2, "bond_A": 1.87, "bader_charge_e": 1.61}, "Gd": {"coordination": 4.0, "bond_A": 2.251, "bader_charge_e": 1.94}, "N": {"coordination": 2.9, "bond_A": 1.887, "bader_charge_e": -1.66}}, "mean_stress_in_the_plane_GPa": -10.4}, "r²SCAN": {"a_A": 3.199, "c_A": 6.048}, "PBEsol": {"a_A": 3.194, "c_A": 5.968}, "LDA": {"a_A": 3.164, "c_A": 5.883}, "gap_eV": {"r²SCAN+rVV10": 1.5, "r²SCAN": 1.51, "PBEsol": 1.14, "LDA": 1.26, "HSE06": 2.28}, "last_filled_and_first_empty_levels'_shifts_from_the_wurtzite_phase_eV": {"HSE06": [0.2, -0.65]}}}, "r²SCAN+rVV10_structure_of_the_wurtzite_phase": {"cell_A": [[9.574, 0.0, 0.0], [0.0, 11.055, 0.0], [0.0, 0.0, 10.78]], "fractional_positions": {"Ga": "0.0009 0.0007 0.9974; 0.1614 0.2474 0.9963; 0.9961 0.1624 0.2442; 0.1623 0.4085 0.2441; 0.9940 0.9996 0.4974; 0.1539 0.2508 0.4938; 0.9968 0.1662 0.7473; 0.1645 0.4090 0.7532; 0.0066 0.5038 0.9939; 0.1574 0.7552 0.0041; 0.0014 0.6742 0.2466; 0.1598 0.9267 0.2453; 0.9954 0.5019 0.5074; 0.1554 0.7564 0.4978; 0.9971 0.6677 0.7482; 0.1548 0.9197 0.7537; 0.3284 0.9996 0.9977; 0.4977 0.2518 0.0056; 0.3283 0.1742 0.2419; 0.5109 0.4029 0.2450; 0.5068 0.2461 0.4890; 0.3272 0.1597 0.7515; 0.3281 0.4908 0.0155; 0.4998 0.7513 0.9988; 0.4996 0.9271 0.2529; 0.5057 0.7530 0.5112; 0.5014 0.9197 0.7511; 0.8321 0.2539 0.9890; 0.6710 0.1616 0.2552; 0.6744 0.9958 0.4975; 0.8335 0.2487 0.5065; 0.6676 0.1604 0.7383; 0.8416 0.4189 0.7506; 0.6677 0.5025 0.0001; 0.8414 0.7501 0.9927; 0.8413 0.9184 0.2535; 0.6739 0.4998 0.5133; 0.8357 0.7486 0.5084; 0.6742 0.6720 0.7514; 0.8394 0.9153 0.7448", "Gd": "0.3331 0.0085 0.5009; 0.5120 0.3944 0.7607; 0.3271 0.6708 0.2388; 0.3311 0.4877 0.4882; 0.3256 0.6720 0.7628; 0.6685 0.0061 0.0023; 0.8471 0.4111 0.2562; 0.6700 0.6770 0.2581", "N": "0.9968 0.0039 0.1799; 0.1571 0.2462 0.1778; 0.9927 0.1633 0.4309; 0.1307 0.4073 0.4213; 0.9976 0.0051 0.6805; 0.1631 0.2454 0.6816; 0.9970 0.1655 0.9298; 0.1666 0.4121 0.9361; 0.0250 0.5163 0.1719; 0.1458 0.7704 0.1793; 0.9953 0.6636 0.4328; 0.1471 0.9152 0.4241; 0.0069 0.5008 0.6900; 0.1428 0.7634 0.6770; 0.0044 0.6661 0.9290; 0.1637 0.9179 0.9366; 0.3308 0.0065 0.1868; 0.5058 0.2373 0.1850; 0.3282 0.1968 0.4196; 0.5333 0.4069 0.4268; 0.3260 0.9933 0.7070; 0.4935 0.2142 0.6644; 0.3322 0.1686 0.9366; 0.4963 0.4191 0.9634; 0.3368 0.4712 0.1977; 0.5026 0.7771 0.1714; 0.3321 0.6858 0.4532; 0.5179 0.9095 0.4320; 0.3262 0.4864 0.6928; 0.5165 0.7591 0.6890; 0.3270 0.6611 0.9773; 0.4826 0.9097 0.9286; 0.6723 0.9982 0.2090; 0.8297 0.2300 0.1692; 0.6739 0.1623 0.4371; 0.8339 0.4151 0.4639; 0.6719 0.9955 0.6850; 0.8323 0.2512 0.6880; 0.6597 0.1925 0.9159; 0.8376 0.4217 0.9362; 0.6603 0.4955 0.1764; 0.8508 0.7623 0.1724; 0.6685 0.6644 0.4646; 0.8359 0.9103 0.4374; 0.6835 0.5088 0.6926; 0.8373 0.7513 0.6882; 0.6683 0.6693 0.9368; 0.8507 0.9102 0.9235"}}, "run_times": ["one phase's search with PET-MAD, and its r²SCAN+rVV10 relaxations in our DFT code (96 atoms): 172 s on 4 vCPUs (AMD EPYC).", "one phase's search with PET-MAD, and its r²SCAN+rVV10 relaxations in our DFT code (96 atoms): 136 s on 8 vCPUs (AMD EPYC).", "one phase's r²SCAN+rVV10 relaxations in our DFT code as a clamped film, with starts and steps from PET-MAD (96 atoms): 164 s on 8 vCPUs (AMD EPYC).", "one route's r²SCAN+rVV10 relaxations and elastic bands in our DFT code, with starts and steps from PET-MAD (96 atoms): 6,816 s on 8 vCPUs (Intel Xeon).", "r²SCAN+rVV10 single points in our DFT code, with a search for lower electronic states and Bader charges (96 atoms): 572 s on 8 vCPUs (AMD EPYC 9755).", "the phases, bands and saddle relaxed again in r²SCAN, in our DFT code, with steps from PET-MAD (96 atoms): 1,329 s on 8 vCPUs (Intel Xeon).", "r²SCAN single points in our DFT code, with a search for lower electronic states (96 atoms): 275 s on 8 vCPUs (AMD EPYC).", "the phases, bands and saddle relaxed again in PBEsol, in our DFT code, with steps from PET-MAD (96 atoms): 891 s on 8 vCPUs (Intel Xeon).", "PBEsol single points in our DFT code, with a search for lower electronic states (96 atoms): 332 s on 8 vCPUs (Intel Xeon).", "the phases, bands and saddle relaxed again in LDA, in our DFT code, with steps from PET-MAD (96 atoms): 860 s on 8 vCPUs (Intel Xeon).", "LDA single points in our DFT code, with a search for lower electronic states (96 atoms): 200 s on 8 vCPUs (AMD EPYC 9755).", "HSE06 single points in our DFT code, with a search for lower electronic states (96 atoms): 34 s on one H100."]}